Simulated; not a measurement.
{"formula": "CaMgSnO4", "space_group": "Imma", "property": "spin–orbit splittings at the band edges", "method": {"name": "r²SCAN with spin–orbit coupling", "program": "dft", "known_error": "In our tests on 11 semiconductors with no atom heavier than tellurium, r²SCAN's split-off energies were typically 5% under the measured ones (in Carrier and Wei, arXiv:cond-mat/0403409), while its gaps are usually too narrow, and its spin splittings have had only one test against measurement (Sakano et al., arXiv:1205.3005)."}, "notes": ["The bands, and so the gap, were made self-consistent with spin–orbit coupling, with no atom moved.", "The crystal has an inversion, which with time reversal keeps every level twofold, so no band's spins are split.", "Coordinates of k are in the reciprocal axes of the conventional cell.", "The remaining notes are on the crystal's structure and ground state.", "The gap in r²SCAN is typically 20 to 30% too narrow, by our tests."], "structure": {"cell": {"a": 6.365, "b": 6.393, "c": 9.001}, "sites": [["Ca", "4e", 0, 0.25, 0.6356], ["Mg", "4c", 0.25, 0.25, 0.25], ["Sn", "4a", 0, 0, 0], ["O", "8h", 0, 0.0309, 0.2253], ["O", "8i", 0.2171, 0.25, 0.0088]], "relaxed_in": "r²SCAN", "starting_structure": "a calculated one from the Alexandria database"}, "values": {"r²SCAN_gap_without_the_coupling_eV": 3.19, "r²SCAN_gap_with_the_coupling_eV": 3.19, "valence_top_at": "zone-boundary point k = (0, 0, 1)", "conduction_bottom_at": "Γ", "valence_spin_splitting_meV": 0, "valence_spin_splitting_coefficient_α_eV_Å": 0, "conduction_spin_splitting_meV": 0, "conduction_spin_splitting_coefficient_α_eV_Å": 0}, "ground_state": {"method": "r²SCAN", "program": "dft", "energy_above_hull_meV_per_atom": 68, "magnetic_order": "none"}, "notes_on_the_results": {"notes": ["Without the coupling, neither edge is a threefold level that lies clear of the other bands, so no split-off energy is given."]}, "run_times": {"this_property": ["r²SCAN+SOC single point with band energies (14 atoms, 48 k-points, with a search for the band edges over many further k-points): 17 s on 16 vCPUs (AMD EPYC)."]}}